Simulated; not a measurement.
{"formula": "Cs2Ce2Se3S", "space_group": "P3m1", "property": "a calculation that gave no result", "of": {"calculation": "an absorption spectrum", "settings": {"gap": "HSE06", "wavelength": 589, "thickness": 500}}, "method": {"name": "an absorption spectrum, for the crystal as relaxed in r²SCAN+rVV10", "program": "dft"}, "notes": ["The remaining notes are on the crystal's structure and ground state.", "r²SCAN leaves the 4f electron of trivalent Ce at the Fermi level, which can make an insulator a metal. A partly filled 4f shell has several states in r²SCAN, and a calculation can end in one that is up to 0.1 eV per atom above the lowest.", "r²SCAN+rVV10 can choose the wrong magnetic order, or give one to a crystal that really has none."], "caution": "The crystal's structure or ground state is in some doubt; see the notes after the results.", "structure": {"cell": {"a": 4.364, "c": 16.467}, "sites": [["Cs", "1a", 0, 0, 0], ["Cs", "1b", "1/3", "2/3", 0.4925], ["Ce", "1c", "2/3", "1/3", 0.2387], ["Ce", "1c", "2/3", "1/3", 0.7465], ["Se", "1a", 0, 0, 0.3373], ["Se", "1a", 0, 0, 0.6488], ["Se", "1b", "1/3", "2/3", 0.8446], ["S", "1b", "1/3", "2/3", 0.1511]], "relaxed_in": "r²SCAN+rVV10", "starting_structure": "a calculated one from the Open Quantum Materials Database"}, "ground_state": {"method": "r²SCAN+rVV10", "program": "dft", "energy_above_hull_meV_per_atom": 2, "magnetic_order": "antiferromagnetic", "kind_of_order_is_decided_in_this_method": false}, "notes_on_the_results": {"notes": ["The electrons settled in another state when the spectrum was calculated.", "The remaining notes are on the crystal's structure and ground state.", "The magnetic order is undecided, since the lowest states are too close to rank with confidence.", "Beside the open 4f shell of trivalent Ce, the gap in r²SCAN+rVV10 usually opens at the 4f levels, and one of this size was typically a third of HSE06's in our tests."]}, "run_times": {"this_calculation": ["r²SCAN+rVV10 single point with independent-particle optics (16 atoms, 80 k-points, 1 k-point for the optics, 75 empty bands, spin-polarised): 5.4 min on 16 vCPUs (Intel Xeon)."]}}